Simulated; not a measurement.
{"formula": "YAs3O9", "space_group": "Cc", "property": "piezoelectric response", "method": {"name": "r²SCAN, from the Berry phases and stresses of strained cells, the Born charges and the vibrations at Γ, at 0 K", "program": "dft", "known_error": "In our tests of r²SCAN on three crystals like wurtzite, d₃₃ was 2 to 20% from the measured one, and a soft crystal's coefficients, or those whose electrons' and atoms' parts largely cancel, can be much further off."}, "notes": ["The coefficients are the independent ones of one domain, in Voigt's notation, with x along a and y in the plane of a and b. e is for a held strain, and d for a free crystal. Both change sign in the inverted crystal.", "The remaining notes are on the crystal's structure and ground state.", "The gap in r²SCAN is typically 20 to 30% too narrow, by our tests."], "values": {"largest_longitudinal_e_C_per_m2": 0.24, "largest_longitudinal_d_pC_per_N": 6.1, "largest_shear_d_pC_per_N": 10.2, "size_of_hydrostatic_d_pC_per_N": 4.4, "largest_longitudinal_g_mV_m_per_N": 107, "largest_thickness_coupling_k2_percent": 1.6, "largest_shear_thickness_coupling_k2_percent": 3.2, "largest_clamped_film_e31f_C_per_m2": 0.28, "largest_harvesting_figure_GPa": 1.3, "e_C_per_m2": {"e11": -0.08, "e12": -0.18, "e13": -0.12, "e15": 0.0, "e24": 0.25, "e26": 0.09, "e31": -0.01, "e32": 0.14, "e33": -0.06, "e35": -0.1}, "d_pC_per_N": {"d11": 0.0, "d12": -2.7, "d13": -1.7, "d15": -0.3, "d24": 9.9, "d26": 2.1, "d31": -1.8, "d32": 4.5, "d33": -3.7, "d35": -6.8}, "elastic_constants_GPa": {"C11": 75.8, "C12": 23.4, "C13": 13.0, "C22": 56.2, "C23": 21.0, "C33": 39.7, "C44": 24.3, "C55": 18.1, "C66": 28.4, "C15": -10.9, "C25": -1.2, "C35": -3.0, "C46": 2.7}}, "structure": {"cell": {"a": 14.724, "b": 6.96, "c": 10.48, "beta": 128.08}, "sites": [["Y", "4a", 0, 0.2298, 0], ["As", "4a", 0.1464, 0.4187, 0.8317], ["As", "4a", 0.2606, 0.0714, 0.7826], ["As", "4a", 0.3542, 0.3905, 0.6691], ["O", "4a", 0.0558, 0.3177, 0.8525], ["O", "4a", 0.0982, 0.4853, 0.1577], ["O", "4a", 0.1304, 0.0138, 0.6216], ["O", "4a", 0.2212, 0.4001, 0.4761], ["O", "4a", 0.2581, 0.2569, 0.8939], ["O", "4a", 0.3413, 0.1626, 0.7252], ["O", "4a", 0.3435, 0.0946, 0.4151], ["O", "4a", 0.3607, 0.4456, 0.287], ["O", "4a", 0.463, 0.3802, 0.6642]], "relaxed_in": "r²SCAN", "starting_structure": "a guess, made by putting other elements into another crystal's structure, and relaxing or resizing it with learned potentials"}, "ground_state": {"method": "r²SCAN", "program": "dft", "energy_above_hull_meV_per_atom": 46, "magnetic_order": "none"}, "notes_on_the_results": {"notes": ["The longitudinal e is largest in size along (x, y, z) = (−0.16, 0.81, 0.57), at +0.24 C/m². Of that, −0.22 comes from the electrons with the atoms held, and +0.46 from the atoms' shifts.", "A plate's most nearly longitudinal thickness vibration has a coupling k² of up to 1.6%, with the plate's normal along (x, y, z) = (−0.12, 0.81, 0.57). Along it, the static permittivity with the cell held is 6.8, and the stiffness against stretching is 60 GPa. A shear thickness vibration's k² is up to 3.2%, with the normal along (x, y, z) = (0.39, 0.92, 0.02). Its motion is along (x, y, z) = (0.26, −0.22, 0.94), with an e of 0.22 C/m² in size and a stiffness at zero field of 23.3 GPa. The static permittivity along that normal is 6.9.", "In a film that its substrate holds in the plane, the transverse coefficient e₃₁,f, which is the charge on its faces for a stretch in the plane, is up to 0.28 C/m² in size, with the film's normal along (x, y, z) = (0.38, 0.76, 0.53). With that normal, e₃₁,f is −0.28 C/m² for a stretch along (x, y, z) = (0.32, −0.64, 0.70), against −0.03 for one across that. Of the −0.28, +0.20 comes from the electrons with the atoms held, and −0.48 from the atoms' shifts. The harvesting figure e₃₁,f²/ε is up to 1.3 GPa, with the normal along (x, y, z) = (0.38, 0.76, 0.53), where the film's relative permittivity is 6.7.", "In size, the largest longitudinal d is 6.1 pC/N, along (x, y, z) = (0.46, 0.00, 0.89). The largest voltage coefficient g of a plate with electrodes on its faces, which is d over the free crystal's permittivity, both along its normal, is 107 mV m/N, along (x, y, z) = (0.46, 0.00, 0.89). The largest shear coefficient of any cut is 10.2 pC/N in size, with the field along (x, y, z) = (0.14, 0.47, 0.87), and the shear in a plane that contains the field. The hydrostatic coefficient, which is the polarisation that an equal pressure on all sides gives, is 4.4 pC/N in size."]}, "run_times": {"this_property": ["r²SCAN DFPT Γ-point phonons, permittivity and Born charges with their ground state (26 atoms, 24 k-points, further k-points of its own for the field's response): 2.3 min on 16 vCPUs (Intel Xeon).", "r²SCAN single point with Berry-phase polarisation, 9 runs (26 atoms, 4×4×4 k-mesh): 9 to 46 s each on 16 vCPUs, summing to 3.4 min.", "Together these used 91 vCPU-minutes."]}}